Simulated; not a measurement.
{"formula": "Ca3Au4Sn2", "space_group": "C2/m", "property": "electric field gradients and quadrupole couplings", "method": {"name": "r²SCAN", "program": "dft", "known_error": "These runs use's own PAW data, which differ from the ground state's."}, "notes": ["The gradients are for atoms at rest. Vzz is the tensor's principal value of largest size. A coupling is the size of eQVzz/h, for the isotope's tabulated quadrupole moment Q (Stone, IAEA, INDC(NDS)-0833, 2021). A site's number counts its element's sites in the structure's order.", "Spin–orbit coupling is left out, which can move the gradients at and beside Au and Sn. In our tests it moved some heavy elements' by next to nothing, and Bi's in Bi₂Se₃ by over half."], "caution": "Some of these results are doubtful; see the notes after them.", "values": {"sites": {"Ca1": {"Vzz_1e21_V_per_m2": -1.11, "asymmetry": 0.01, "isotope": "43Ca", "quadrupole_coupling_size_MHz": 1.09, "highest_NQR_line_MHz": 0.234}, "Ca2": {"Vzz_1e21_V_per_m2": 1.13, "asymmetry": 0.03, "isotope": "43Ca", "quadrupole_coupling_size_MHz": 1.12, "highest_NQR_line_MHz": 0.239}, "Au1": {"Vzz_1e21_V_per_m2": 21.5, "asymmetry": 0.13, "Vzz_axis": "towards a neighbouring Sn", "isotope": "197Au", "quadrupole_coupling_size_MHz": 284, "highest_NQR_line_MHz": 142}, "Au2": {"Vzz_1e21_V_per_m2": 38.5, "asymmetry": 0.21, "Vzz_axis": "at 85° to its shortest bond (to Sn)", "isotope": "197Au", "quadrupole_coupling_size_MHz": 509, "highest_NQR_line_MHz": 256}, "Sn": {"Vzz_1e21_V_per_m2": 19.4, "asymmetry": 0.24}}}, "structure": {"cell": {"a": 11.163, "b": 4.666, "c": 9.048, "beta": 115.48}, "sites": [["Ca", "2a", 0, 0, 0], ["Ca", "4i", 0.3567, 0, 0.3091], ["Au", "4i", 0.0824, 0, 0.4165], ["Au", "4i", 0.2792, 0, 0.9382], ["Sn", "4i", 0.3497, 0, 0.6829]], "relaxed_in": "r²SCAN", "starting_structure": "a calculated one from the Alexandria database"}, "ground_state": {"method": "r²SCAN", "program": "dft", "energy_above_hull_meV_per_atom": 32, "magnetic_order": "none"}, "notes_on_the_results": {"notes": ["By Löwdin's projections in the DFT code, Au1's d orbitals hold 9.65 electrons, and dxy + dx²−y² − (dxz + dyz)/2 − dz² is −0.01, with z along the axis of Vzz; Au2's d orbitals hold 9.70 electrons, and dxy + dx²−y² − (dxz + dyz)/2 − dz² is −0.04, with z along the axis of Vzz. These counts move charge from anions to cations, so they compare only between sites with like neighbours, and to about 0.03 electron. A positive imbalance makes Vzz more positive, but uneven p orbitals, which aren't counted, often outweigh it.", "The gradient at Au1 and Au2 is less sure than the known error says. Those of linear gold(I) were 11 to 38% too small, and those of square-planar gold(III) up to 1.9 mm/s off, most of all where the measured one is near zero.", "At Ca1, Ca2 and Sn, a coarser mesh of k-points may change the gradient by up to a quarter, or by 0.04 × 10²¹ V/m² where it is small."]}, "run_times": {"this_property": ["r²SCAN single point with electric field gradients (9 atoms, 1,920 k-points): 52 s on 16 vCPUs (Intel Xeon).", "r²SCAN single point with electric field gradients on a coarser k-mesh as a check (9 atoms, 980 k-points): 3.5 min on 4 vCPUs (Intel Xeon).", "r²SCAN single point (9 atoms, 432 k-points): 14 s on 16 vCPUs (AMD EPYC).", "Together these used 32 vCPU-minutes."]}}